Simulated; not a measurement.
{"material": "amorphous Zr₀.₆Ti₀.₄O₁.₂₂N₀.₅₂ on GaN", "family": "amorphous insulators on GaN and silicon carbide", "design": {"channel": "GaN", "host": "Zr", "guest": "Ti", "share": 0.4, "nitrogen": 0.3}, "what": "one cell of amorphous Zr₀.₆Ti₀.₄O₁.₂₂N₀.₅₂", "formula": "Ti15Zr23N20O46", "method": "Quenched from the melt with the learned potential PET-MAD, which also gave the vibrations, and relaxed with its cell in r²SCAN (our DFT code). The gap with vibrations is from one snapshot, so its difference from the gap at rest is noisy. A gap is at Γ. It passes over one filled level for every 20 anions, and up to as many empty ones that are spread over fewer than ten atoms. The optical permittivity is from r²SCAN in VASP.", "check_against_measurements": {"summary": "Barriers for holes were compared with 18 photoemission values from three groups, mostly of simple oxides on GaN. A change of insulator within one group's values was 0.63 eV off, against 1.03 eV for predicting no change, but among the metal oxides alone it was hardly better than predicting no change. Barriers for electrons failed the same check (1.6 eV off, no better than no change), and oxynitrides, the interface's own dipole and the other properties are unchecked.", "properties": {"barrier for holes": {"bar": "missed, with an error in a change of 0.63 eV, where 0.5 was allowed and predicting no change gives 1.03", "least_change_taken_as_resolved": "0.65 eV"}}, "failed": {"barrier for electrons": "an error in a change of 1.63 eV, against a bar of 0.50 and 1.60 for predicting no change"}}, "known_limit": "Against 12 measured cases on GaN and SiC, ten of this method's conduction edges were within about 0.8 eV, as often high as low. MgO's was about 3 eV too low, and that of an oxide of Al and Ti 1.5 eV too high. So a change in the barrier for electrons between insulators was no better than predicting none.", "caveats": ["By our own rule, a cell is partly crystallised if its cations' strongest Bragg peak is over half a perfect crystal's. Glassy ones have 0.15 to 0.4 of it, and some lie between.", "The hybrid's gaps of these glasses can miss those of real films by about 2 eV either way. Silica's is 9.9 eV against a measured 8.9 (Afanas'ev and Stesmans, 2000), and MgO's barriers on GaN are 2.3 eV for holes and 0.1 for electrons, against a measured 1.2 and 2.8 (Supardan and colleagues, 2019)."], "quench_ps": 13.8, "partly_crystallised": false, "density_g_cm3": 5.002, "optical_permittivity_zz": 6.188, "gap_ev": {"r2scan": 2.45, "hse06": 3.364, "dielectric_dependent_pbe0": 3.404, "dielectric_dependent_pbe0_with_vibrations": 3.153}, "cations": {"Ti": {"anions_around": 5.467, "median_bond_angstrom": 1.946}, "Zr": {"anions_around": 6.522, "median_bond_angstrom": 2.164}}, "largest_force_left_ev_angstrom": 0.055, "structure_from_learned_potential": {"lattice_angstrom": [[10.866, 0.0, 0.0], [0.0, 10.866, 0.0], [0.0, 0.0, 10.866]], "sites_fractional": [["N", 0.8144, 0.7997, 0.4385], ["Ti", 0.4219, 0.4359, 0.9881], ["Zr", 0.01, 0.1058, 0.584], ["O", 0.2649, 0.1824, 0.7232], ["Ti", 0.877, 0.9201, 0.3259], ["O", 0.1312, 0.5107, 0.4426], ["O", 0.4446, 0.6094, 0.1796], ["Ti", 0.3489, 0.1866, 0.1833], ["O", 0.2616, 0.8107, 0.9806], ["O", 0.0038, 0.8552, 0.9355], ["Zr", 0.8686, 0.3226, 0.8901], ["O", 0.6186, 0.8139, 0.7438], ["N", 0.0868, 0.28, 0.5765], ["O", 0.1756, 0.7584, 0.7566], ["Zr", 0.0953, 0.1677, 0.2998], ["Zr", 0.2522, 0.6217, 0.5601], ["O", 0.3562, 0.5737, 0.4125], ["O", 0.2697, 0.7775, 0.2566], ["Zr", 0.8244, 0.0678, 0.0473], ["O", 0.4016, 0.678, 0.6788], ["O", 0.7529, 0.6851, 0.9794], ["Ti", 0.643, 0.9158, 0.1942], ["N", 0.7007, 0.5161, 0.2419], ["O", 0.9316, 0.5062, 0.625], ["N", 0.9751, 0.6338, 0.1454], ["O", 0.6423, 0.7412, 0.2433], ["O", 0.6558, 0.1471, 0.5014], ["O", 0.501, 0.3979, 0.3754], ["O", 0.4158, 0.0584, 0.5283], ["O", 0.1581, 0.5372, 0.6977], ["Zr", 0.2865, 0.2144, 0.5337], ["Zr", 0.2026, 0.8969, 0.3958], ["Zr", 0.4546, 0.8667, 0.6312], ["O", 0.826, 0.3418, 0.4843], ["O", 0.2402, 0.0272, 0.2406], ["N", 0.48, 0.9176, 0.2808], ["O", 0.2046, 0.0449, 0.9129], ["Zr", 0.0935, 0.5002, 0.0309], ["N", 0.8196, 0.0019, 0.6456], ["Zr", 0.3439, 0.6785, 0.8657], ["O", 0.5003, 0.1709, 0.2843], ["O", 0.5924, 0.4309, 0.05], ["N", 0.1598, 0.0642, 0.477], ["N", 0.8147, 0.2511, 0.7197], ["O", 0.002, 0.6081, 0.9053], ["Zr", 0.3831, 0.1283, 0.8587], ["Ti", 0.3134, 0.4303, 0.2976], ["O", 0.5701, 0.0975, 0.7982], ["Zr", 0.6689, 0.6294, 0.8019], ["Zr", 0.094, 0.1721, 0.9868], ["Ti", 0.7723, 0.4193, 0.6436], ["O", 0.0578, 0.9744, 0.7251], ["Zr", 0.0749, 0.6481, 0.3122], ["Zr", 0.0065, 0.6424, 0.733], ["N", 0.393, 0.3134, 0.8803], ["Ti", 0.7516, 0.8522, 0.591], ["O", 0.3489, 0.8057, 0.4893], ["O", 0.7585, 0.2698, 0.2485], ["Zr", 0.4519, 0.7222, 0.3253], ["Zr", 0.6075, 0.6181, 0.0912], ["N", 0.3988, 0.0818, 0.0489], ["N", 0.2633, 0.2741, 0.3489], ["N", 0.3427, 0.4019, 0.6045], ["N", 0.0769, 0.3336, 0.8896], ["Zr", 0.3479, 0.911, 0.1244], ["Ti", 0.7314, 0.6461, 0.3649], ["O", 0.9361, 0.105, 0.8969], ["O", 0.7883, 0.4778, 0.8222], ["Ti", 0.6734, 0.1765, 0.6739], ["O", 0.9059, 0.568, 0.3716], ["O", 0.8639, 0.7731, 0.7199], ["Zr", 0.5862, 0.9327, 0.9044], ["Ti", 0.0048, 0.4025, 0.4943], ["Zr", 0.2368, 0.3749, 0.7725], ["Ti", 0.783, 0.1754, 0.39], ["Ti", 0.15, 0.8889, 0.8629], ["Ti", 0.9001, 0.7502, 0.047], ["N", 0.832, 0.8772, 0.1545], ["N", 0.3925, 0.3567, 0.1534], ["N", 0.6651, 0.5552, 0.6323], ["O", 0.9362, 0.397, 0.0677], ["Ti", 0.8978, 0.9458, 0.7867], ["O", 0.5818, 0.64, 0.442], ["N", 0.5134, 0.5988, 0.9067], ["Zr", 0.5068, 0.471, 0.5444], ["N", 0.9303, 0.0871, 0.4036], ["N", 0.7107, 0.0205, 0.3127], ["O", 0.123, 0.7384, 0.4892], ["O", 0.0029, 0.3308, 0.325], ["Ti", 0.5382, 0.0439, 0.3974], ["O", 0.7593, 0.2322, 0.0004], ["O", 0.6041, 0.3281, 0.6358], ["O", 0.5168, 0.8255, 0.0425], ["O", 0.1811, 0.5159, 0.2068], ["Zr", 0.5849, 0.3481, 0.2198], ["O", 0.6385, 0.0277, 0.0655], ["O", 0.0408, 0.8545, 0.3074], ["Zr", 0.871, 0.4344, 0.2345], ["O", 0.5976, 0.9035, 0.5232], ["O", 0.9839, 0.1135, 0.1403], ["O", 0.1817, 0.2377, 0.1318], ["O", 0.4046, 0.923, 0.8022], ["O", 0.7721, 0.937, 0.9056], ["N", 0.2674, 0.5218, 0.932]]}, "structure_after_r2scan": {"lattice_angstrom": [[11.157, -0.121, 0.149], [-0.121, 10.71, -0.165], [0.149, -0.165, 10.653]], "sites_fractional": [["N", 0.8006, 0.7881, 0.4392], ["Ti", 0.4226, 0.4441, 0.001], ["Zr", 0.9943, 0.1082, 0.5896], ["O", 0.2649, 0.1919, 0.7258], ["Ti", 0.8758, 0.9126, 0.3327], ["O", 0.1447, 0.5026, 0.4266], ["O", 0.4483, 0.6109, 0.1533], ["Ti", 0.348, 0.1872, 0.1881], ["O", 0.2509, 0.8132, 0.9853], ["O", 0.0008, 0.8745, 0.9371], ["Zr", 0.8763, 0.326, 0.8788], ["O", 0.6168, 0.8121, 0.7473], ["N", 0.0832, 0.2817, 0.5746], ["O", 0.191, 0.7718, 0.7453], ["Zr", 0.0933, 0.1532, 0.297], ["Zr", 0.2624, 0.6046, 0.5568], ["O", 0.3608, 0.5493, 0.3925], ["O", 0.2619, 0.7664, 0.2653], ["Zr", 0.8172, 0.0832, 0.0508], ["O", 0.4109, 0.6632, 0.6811], ["O", 0.7577, 0.6848, 0.9812], ["Ti", 0.6487, 0.9061, 0.2053], ["N", 0.7046, 0.5091, 0.2542], ["O", 0.9413, 0.5104, 0.6114], ["N", 0.9956, 0.6664, 0.1315], ["O", 0.6357, 0.7314, 0.247], ["O", 0.6448, 0.1569, 0.5117], ["O", 0.552, 0.3864, 0.412], ["O", 0.3974, 0.0439, 0.5237], ["O", 0.1562, 0.5376, 0.6952], ["Zr", 0.2747, 0.2046, 0.5341], ["Zr", 0.2021, 0.8907, 0.4144], ["Zr", 0.4543, 0.8517, 0.6294], ["O", 0.8319, 0.3465, 0.4658], ["O", 0.24, 0.0167, 0.2495], ["N", 0.4796, 0.9101, 0.2803], ["O", 0.2034, 0.049, 0.9064], ["Zr", 0.0884, 0.5257, 0.0088], ["N", 0.8181, 0.9971, 0.6468], ["Zr", 0.378, 0.6919, 0.8795], ["O", 0.4938, 0.1667, 0.2919], ["O", 0.5886, 0.4174, 0.0606], ["N", 0.1465, 0.0621, 0.4796], ["N", 0.8242, 0.2505, 0.6986], ["O", 0.006, 0.6311, 0.8809], ["Zr", 0.3793, 0.1297, 0.8595], ["Ti", 0.2738, 0.4293, 0.2916], ["O", 0.565, 0.107, 0.802], ["Zr", 0.689, 0.6331, 0.8009], ["Zr", 0.0914, 0.1776, 0.9808], ["Ti", 0.7875, 0.4271, 0.6251], ["O", 0.0482, 0.9726, 0.7184], ["Zr", 0.0741, 0.6521, 0.3046], ["Zr", 0.0219, 0.6632, 0.6985], ["N", 0.386, 0.3154, 0.895], ["Ti", 0.7409, 0.8503, 0.5987], ["O", 0.3414, 0.7872, 0.4927], ["O", 0.7544, 0.2503, 0.2414], ["Zr", 0.4469, 0.7104, 0.3153], ["Zr", 0.6247, 0.6019, 0.0947], ["N", 0.4001, 0.0743, 0.0475], ["N", 0.2544, 0.2665, 0.351], ["N", 0.341, 0.4083, 0.6043], ["N", 0.0797, 0.3464, 0.8928], ["Zr", 0.3447, 0.9074, 0.1267], ["Ti", 0.7172, 0.6313, 0.401], ["O", 0.9342, 0.1194, 0.8918], ["O", 0.7922, 0.4777, 0.8093], ["Ti", 0.6692, 0.1934, 0.681], ["O", 0.9206, 0.56, 0.3599], ["O", 0.8565, 0.7705, 0.7249], ["Zr", 0.5825, 0.9463, 0.9072], ["Ti", 0.0151, 0.3987, 0.4823], ["Zr", 0.2468, 0.3867, 0.7781], ["Ti", 0.775, 0.168, 0.3951], ["Ti", 0.1531, 0.886, 0.8653], ["Ti", 0.905, 0.763, 0.0404], ["N", 0.8328, 0.8834, 0.1615], ["N", 0.3924, 0.3588, 0.1716], ["N", 0.6984, 0.5755, 0.6004], ["O", 0.9257, 0.4222, 0.0603], ["Ti", 0.8956, 0.9419, 0.7881], ["O", 0.5558, 0.6532, 0.4556], ["N", 0.5342, 0.5845, 0.9005], ["Zr", 0.5134, 0.4789, 0.5632], ["N", 0.9217, 0.085, 0.4048], ["N", 0.7048, 0.0113, 0.3304], ["O", 0.1145, 0.7237, 0.5111], ["O", 0.01, 0.3213, 0.3127], ["Ti", 0.5285, 0.0376, 0.4031], ["O", 0.758, 0.241, 0.9871], ["O", 0.6135, 0.3521, 0.6632], ["O", 0.4918, 0.8185, 0.0112], ["O", 0.1657, 0.5131, 0.1882], ["Zr", 0.5822, 0.3387, 0.2349], ["O", 0.6371, 0.0218, 0.0805], ["O", 0.038, 0.8538, 0.3314], ["Zr", 0.8677, 0.4187, 0.2378], ["O", 0.5941, 0.9119, 0.5317], ["O", 0.9799, 0.1197, 0.1337], ["O", 0.1894, 0.2185, 0.129], ["O", 0.4073, 0.921, 0.7993], ["O", 0.7677, 0.949, 0.9089], ["N", 0.2805, 0.5374, 0.9306]]}, "run_times": ["r²SCAN and HSE06 on the channel's crystal in our DFT code (4 atoms): 11 s on 16 vCPUs (Intel Xeon).", "melt, quench and vibrations of the glass with PET-MAD, 6 runs (104 atoms): 2,060 to 2,175 s each on 4 vCPUs (AMD EPYC).", "r²SCAN relaxation of the glass in our DFT code, 6 runs (104 atoms): 117 to 551 s each on 16 vCPUs (AMD EPYC, Intel Xeon).", "levels of the glass in our DFT code, once with HSE06 and twice with dielectric-dependent PBE0, 6 runs (104 atoms): 283 to 658 s each on 16 vCPUs (AMD EPYC, Intel Xeon).", "melt and quench of the insulator on the channel with PET-MAD, 10 runs (285 atoms): 1,115 to 1,453 s each on 16 vCPUs (AMD EPYC, Intel Xeon).", "r²SCAN relaxation of the stack in our DFT code, 10 runs (375 atoms): 290 to 982 s each on 16 vCPUs (AMD EPYC, Intel Xeon)."]}